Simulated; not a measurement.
{"formula": "SrMgF4", "space_group": "Cmc2_1", "property": "Seebeck coefficient against doping and temperature", "of": {"carriers": "holes"}, "method": {"name": "Boltzmann equation at a constant relaxation time, on HSE06's bands with spin–orbit coupling, as our own script fitted them to its levels and r²SCAN's", "program": "The DFT code and BoltzTraP2 26.3.1"}, "notes": ["BoltzTraP2 interpolated the bands from 138 k-points that symmetry leaves distinct, and misses further points near the edges by about 1 meV.", "Each mass is that of one parabolic band with as many holes and the same conductivity or Seebeck coefficient.", "The values without an axis are for grains of all orientations side by side.", "While one sign of carrier conducts, the coefficient depends on how the relaxation time changes with energy, and not on its length. The second set of values has scattering in proportion to the density of states, which in doped crystals missed measurements by more, nearly always falling short, and sometimes had the wrong sign.", "Doping only moves the Fermi level in the static crystal's bands, which is crude at 10²¹ per cm³. Phonon drag and polarons are left out, and whether the crystal can be so doped or so heated isn't calculated.", "The remaining notes are on the crystal's structure and ground state.", "The gap of a halide in r²SCAN is typically 25 to 35% too narrow, by our tests."], "caution": "Some of these results are doubtful; see the notes after them.", "values": {"net_doping_per_cm3": [1e+18, 1e+19, 1e+20, 1e+21], "seebeck_coefficient_microvolt_per_K": {"300 K": [801, 603, 404, 206], "600 K": [858, 660, 461, 263], "900 K": [896, 698, 500, 302]}, "seebeck_coefficient_with_scattering_by_density_of_states_microvolt_per_K": {"300 K": [776, 578, 379, 179], "600 K": [827, 629, 430, 231], "900 K": [867, 668, 470, 272]}, "seebeck_coefficient_by_axis_microvolt_per_K": {"a": {"300 K": [786, 587, 388, 187], "600 K": [841, 643, 444, 246], "900 K": [885, 686, 488, 291]}, "b": {"300 K": [852, 654, 456, 263], "600 K": [890, 691, 492, 292], "900 K": [906, 707, 509, 309]}, "c": {"300 K": [817, 619, 420, 224], "600 K": [878, 679, 481, 283], "900 K": [925, 727, 529, 332]}}, "conductivity_over_relaxation_time_1e18_per_ohm_m_s": {"300 K": [0.0038, 0.038, 0.38, 3.7], "600 K": [0.0027, 0.027, 0.27, 2.6], "900 K": [0.0019, 0.019, 0.19, 1.9]}, "conductivity_over_relaxation_time_by_axis_1e18_per_ohm_m_s": {"a": {"300 K": [0.0082, 0.082, 0.82, 7.7], "600 K": [0.005, 0.05, 0.49, 4.6], "900 K": [0.0033, 0.033, 0.33, 3.2]}, "b": {"300 K": [0.0021, 0.021, 0.21, 2.1], "600 K": [0.0021, 0.021, 0.21, 2.1], "900 K": [0.0016, 0.016, 0.16, 1.6]}, "c": {"300 K": [0.0012, 0.012, 0.12, 1.2], "600 K": [0.00098, 0.0098, 0.097, 0.95], "900 K": [0.00079, 0.0079, 0.079, 0.77]}}, "fermi_level_below_the_valence_band_top_eV": {"300 K": [-0.19, -0.13, -0.07, 0.0], "600 K": [-0.43, -0.31, -0.19, -0.06], "900 K": [-0.68, -0.51, -0.33, -0.14]}, "conductivity_mass_in_electron_masses": {"300 K": [7.4, 7.4, 7.4, 7.7], "600 K": [11, 11, 11, 11], "900 K": [15, 15, 15, 15]}, "seebeck_mass_in_electron_masses": {"300 K": [11, 11, 11, 10], "600 K": [8.4, 8.4, 8.4, 8.1], "900 K": [7.5, 7.5, 7.5, 7.4]}, "highest_power_factor_over_relaxation_time_1e10_W_per_m_K2_s": {"300 K": 16, "600 K": 18, "900 K": 17}, "doping_at_that_power_factor_per_cm3": {"300 K": 1e+21, "600 K": 1e+21, "900 K": 1e+21}, "seebeck_coefficient_at_that_power_factor_microvolt_per_K": {"300 K": 206, "600 K": 263, "900 K": 302}, "gap_of_these_bands_eV": 9.12}, "structure": {"cell": {"a": 3.942, "b": 14.403, "c": 5.61}, "sites": [["Sr", "4a", 0, 0.1578, 0], ["Mg", "4a", 0, 0.4156, 0.0532], ["F", "4a", 0, 0.0844, 0.5743], ["F", "4a", 0, 0.2984, 0.2457], ["F", "4a", 0, 0.3384, 0.7684], ["F", "4a", 0, 0.4659, 0.3888]], "relaxed_in": "r²SCAN", "starting_structure": "a measured one from the Crystallography Open Database"}, "ground_state": {"method": "r²SCAN", "program": "dft", "energy_above_hull_meV_per_atom": 18, "magnetic_order": "none"}, "notes_on_the_results": {"notes": ["The holes are so heavy that they may hop rather than move in bands, which the calculation assumes.", "The bands are r²SCAN's, corrected by a fit to HSE06's own levels at 42 k-points. Near the edges the fit misses a point that is left out of it by about 1 meV, on average.", "The bands have a gap of 9.12 eV, against a gap of 7.75 eV in r²SCAN with spin–orbit coupling.", "Within 0.3 eV of their top, the valence bands have maxima at the zone-boundary point k = (0.5, 0.5, 0) (one valley), at Γ (one valley, 0.03 eV lower), at the zone-boundary point k = (0.5, 0.5, 0.5) (one valley, 0.04 eV lower), at a point near k = (0.39, 0.01, 0.03) (2 valleys, with one spin, 0.15 eV lower) and further off at other points. Here k is in the reciprocal axes of the conventional cell. Valleys with a barrier of under 15 meV between them count as one. Where the coupling parts the spins, a valley that is named for a point may lie beside it.", "The highest power factor is sought among the dopings of 10¹⁷ to 10²¹ per cm³ that give the coefficient the carriers' own sign, and leave the Fermi level within 0.5 eV of the gap. At 300, 600 and 900 K it is still rising at one of those limits."], "on_the_method": {"known_error": "In our only tests with gaps over 1 eV in r²SCAN, on three oxides and TiCoSb, whose gaps reach 2.2 eV, it fell short of all 14 measured coefficients, typically by a third."}}, "run_times": {"this_property": ["r²SCAN+SOC single point with band energies, 4 runs (12 atoms, 60 k-points): from 12 s (bands at 12 k-points) to 32 s (bands at 98 k-points) on 16 vCPUs (AMD EPYC), summing to 82 s.", "Gaussian-process model of a hybrid's correction to the bands, 3 runs: 1 to 2 s each on 4 vCPUs (AMD EPYC), summing to 5 s.", "HSE06+SOC single point with band energies, 2 runs (12 atoms, 36 k-points, light settings): 2.4 min (bands at 12 k-points) and 2.4 min (bands at 18 k-points) on 16 vCPUs (AMD EPYC).", "BoltzTraP2, band interpolation and Boltzmann transport (12 atoms, 32 bands, 138 irreducible k-points): 14 s on 4 vCPUs (AMD EPYC).", "BoltzTraP2, band interpolation and search for valleys (12 atoms, 32 bands, 138 irreducible k-points): 5 s on 4 vCPUs (AMD EPYC).", "Together these used 1.7 vCPU-hours."]}}